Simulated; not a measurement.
{"what": "The passage of one O₂ molecule from the gas through graphene with a six-atom hole (one ring) whose 6 rim atoms each carry one H.", "series": ["Gases through graphene with a six-atom hole (one ring) whose 6 rim atoms each carry one H (the gas changes)", "O₂ through openings in graphene (the opening changes)", "O₂ through sheets with a six-atom hole (one ring) whose 6 rim atoms each carry one H (the sheet changes)"], "method": "Plane-wave PAW DFT in VASP 6.6.1, with Gaussian smearing of 0.05 eV, and a correction of the energy for the cell's dipole. Structures, and every value that names no other method, are from r²SCAN+rVV10 on a shifted 2×2 k-mesh, at its own lattice constant. Structures, paths and vibrations are on quicker settings (450 eV, coarser grids and softer datasets), and the values under energies are single points at 500 eV. At each minimum and top the next lower total moment was tried too. So was the next higher, if the free guest and the empty sheet have that much, if moments were opposed, or if the gap for turning a spin was under 1.2 eV. Where a low-lying state had two or more unpaired electrons on separate atoms, one start with those opposed was tried as well. The values of HSE06+D3(BJ), rev-vdW-DF2, RPBE+D3(0) are single points at those structures, from r²SCAN+rVV10's lowest spin state and any of another total within 0.4 eV, and not their own minima or saddles. D3 is added by the library dftd3, with no three-body term. Each value under energies includes the change that r²SCAN+rVV10 gave on a shifted 4×4 k-mesh. The periodic cell is neutral, with one guest, and the sheet free-standing, with no substrate or field. Spin is collinear, with no spin–orbit coupling. Energies are static, with no zero-point or thermal terms, except where they say so.", "search": "The learned potential PET-MAD-S 1.6 proposed the structures. It relaxed the gas from 36 random places and turns within the sheet, each at a fixed height and within 3.0 Å of the defect's middle, and from ten above it. From 2 of the lowest of those in which the gas and the sheet stayed whole, it pulled the gas out to both sides, which gave 2 whole ways through. r²SCAN+rVV10 followed the lowest from end to end, by our own optimiser: each image was relaxed across the path, with a spring to its proposed place, and the saddles of any highest humps were then converged with no spring. A saddle's order was tested only in the gas's own vibrations. Minima were relaxed in r²SCAN+rVV10 with every atom free and the cell fixed. No way was tried on which the gas comes out in pieces or changes atoms with the sheet, and reactions weren't searched for, so a lower route or minimum may exist.", "lab_check": "This kind missed four of its five marks against measurements, in r²SCAN+rVV10, one of them only for want of two rates. The barriers out of bilayer silica's cage for Ar, Kr and Xe are 1% under, 11% over and 22% over those that we infer from release temperatures on Ru (Zhong et al., Adv. Funct. Mater. 29, 1806583), so their rise from Ar to Xe is 57% too steep. Ten wells on graphene are 19% deeper in all than values scaled from graphite's, and neon's twice as deep. Three wells' heights are within 4%. Of twelve measured limits on rates through perfect sheets, ten are met, and for two we have no rate. We found no measured barrier for a known vacancy, boundary or hole, so those are unchecked.", "known_errors": "The search can miss a lower path or minimum. Eight random cases were searched again, harder and from another seed: seven gave the same within 2 meV, and one a top 16% higher. In cells 1.8 times as large, three cases on graphene and h-BN had tops and wells within 7%. The other functionals are at the main one's lattice constant, so part of their spread is strain. In graphene and h-BN, RPBE gains about 0.8 eV for each Å by which the sheet's bonds lengthen in all, which can be most of a low barrier, and rev-vdW-DF2 a third of that. On the chalcogenides that turns the relaxations' noise into up to 0.01 eV, or all of helium's well. ", "definitions": "Energies count from the free, relaxed gas and the empty sheet, unless they say otherwise. The path runs from above the sheet to below it. A height is that of the gas's centre of mass over the sheet's middle plane, as that lies about the opening. A well is a minimum in which the gas is whole, and none of its atoms lies within 1.2 times their covalent radii's sum of one of the sheet's. A minimum that fails that test counts as bonded, but for a noble gas's. The energy that is simply called the well's is that of the lowest before the path's first hump, or where the faces are alike, of any deeper one after its last, whose mirror image would come first. One within the opening is any between the first and last humps, and can lie outside the sheet. The contacts are the shortest, and the tightest for the atoms' covalent radii, and needn't be whole shells. An element's widening is the mean move, away from the gas and within the sheet's plane, of its atom that is nearest to the gas and any up to 0.3 Å further. A tilt is the angle of the molecule's axis from the upward normal.", "empty_sheet": {"cell": "C66H6", "lattice_constant_A": 2.456, "faces_are_alike": true, "widest_straight_channel_radius_to_the_nuclei_A": 1.81, "buckling_A": 0.01, "cell_moment_muB": 0, "about": "It was relaxed from the lowest form that an earlier search, in our DFT code, had found from starts near the plain cut. One whose atoms have hopped to other sites could be lower.", "largest_move_as_the_opening_relaxed_A": 0.12}, "free_gas": {"bonds_A": ["O–O 1.223"], "moment_muB": {"r²SCAN+rVV10": 2.0, "HSE06+D3(BJ)": 2.0, "rev-vdW-DF2": 2.0, "RPBE+D3(0)": 2.0}}, "outcome": "The potential also proposed a reaction, whose relaxation in DFT didn't converge, though it had reached -1.0 eV from the free gas in r²SCAN+rVV10 on the quicker settings.", "energies": {"top_over_the_free_gas_eV": {"r²SCAN+rVV10": 1.02, "HSE06+D3(BJ)": 1.45, "rev-vdW-DF2": 0.91, "RPBE+D3(0)": 0.91}, "well_over_the_free_gas_eV": {"r²SCAN+rVV10": -0.16, "HSE06+D3(BJ)": -0.092, "rev-vdW-DF2": -0.139, "RPBE+D3(0)": -0.134}, "top_over_the_well_eV": {"r²SCAN+rVV10": 1.18, "HSE06+D3(BJ)": 1.55, "rev-vdW-DF2": 1.04, "RPBE+D3(0)": 1.04}}, "the_gas's_vibrations_per_cm": {"about": "Harmonic, with the sheet held still, and negative where imaginary. Those under about 100 are within the noise.", "free": [1645], "at_the_top": [208, 226, 246, 264, 1254], "along_the_path": -48}, "what_zero_point_energy_would_add_to_the_top_eV": 0.034, "rates": {"about": "Passages a second through one opening, from the gas at 1 bar, by harmonic transition-state theory with no tunnelling: the prefactor times exp(−top/kT). The prefactor has the ideal gas's free energy, and its vibrations and zero-point energy, free and at the top, with the sheet held still and soft or imaginary modes taken as at least 50 cm⁻¹. It counts one saddle, however many alike there are, and assumes that the opening is empty, so it's rough, by a factor of ten or more. A method whose rate would exceed that at which the gas arrives at the channel is left out.", "at_25_C": {"the_gas's_entropy_J_per_mol_K": 205, "log10_of_arrivals_per_s": 8.4, "log10_of_the_prefactor_per_s": 4.2, "log10_of_the_rate_per_s": {"r²SCAN+rVV10": -13.1, "HSE06+D3(BJ)": -20.3, "rev-vdW-DF2": -11.2, "RPBE+D3(0)": -11.2}, "spread_in_decades": 9.1}, "at_400_C": {"the_gas's_entropy_J_per_mol_K": 230, "log10_of_arrivals_per_s": 8.3, "log10_of_the_prefactor_per_s": 4.6, "log10_of_the_rate_per_s": {"r²SCAN+rVV10": -3.1, "HSE06+D3(BJ)": -6.3, "rev-vdW-DF2": -2.3, "RPBE+D3(0)": -2.3}, "spread_in_decades": 4.0}}, "well_before_the_top": {"height_A": 2.32, "from_the_axis_A": 0.55, "tilt_degrees": 68, "own_bonds_A": ["O–O 1.226"], "closest_contacts_A": ["O to H 2.71", "O to C 3.19", "O to H 2.74", "O to H 2.74", "O to H 2.79", "O to H 2.80"], "bader_charge_e": -0.03, "largest_move_of_a_sheet_atom_A": 0.14, "cell_moment_muB": {"r²SCAN+rVV10": 2.0, "HSE06+D3(BJ)": 2.0, "rev-vdW-DF2": 1.99, "RPBE+D3(0)": 1.99}}, "top_of_the_path": {"height_A": -0.01, "from_the_axis_A": 0.0, "tilt_degrees": 19, "own_bonds_A": ["O–O 1.269"], "closest_contacts_A": ["O to H 1.97", "O to H 1.97", "O to H 1.98", "O to H 1.99", "O to H 2.08", "O to H 2.09"], "bader_charge_e": -0.3, "widening_A": {"H": 0.06}, "largest_move_of_a_sheet_atom_A": 0.86, "cell_moment_muB": {"HSE06+D3(BJ)": 1.99, "rev-vdW-DF2": 1.8, "RPBE+D3(0)": 1.8}, "energy_of_deforming_the_sheet_alone_eV": 0.28}, "path": {"about": "In r²SCAN+rVV10 on the quicker settings and the coarser mesh, with the smearing's entropy. Here energies count from the first image, in which the gas is already near the sheet, at about -0.07 eV from the free gas. The images include the saddles that were climbed. The others are only roughly relaxed, on springs, and can lie a few per cent over those. Of two humps that mirror each other only one was climbed.", "images_height_A": [3.37, 2.98, 2.58, 2.2, 1.9, 1.79, 1.83, 1.92, 1.83, 1.43, 1.18, 0.79, 0.41, -0.01, -0.32, -0.69, -1.11, -1.45, -1.67, -1.88, -2.2, -2.58, -2.98, -3.37], "images_eV": [0.0, -0.03, -0.07, -0.07, -0.01, 0.09, 0.04, -0.03, -0.01, 0.26, 0.54, 0.85, 1.02, 1.06, 1.04, 0.9, 0.61, 0.3, 0.06, -0.03, -0.08, -0.07, -0.04, 0.0], "images_tilt_degrees": [79, 78, 77, 76, 77, 80, 78, 75, 65, 46, 20, 15, 21, 19, 20, 19, 11, 29, 59, 70, 72, 71, 69, 69], "images_cell_moment_muB": [2.0, 2.0, 2.0, 2.0, 2.0, 2.0, 2.0, 2.0, 2.0, 2.0, 1.9, 1.9, 2.0, 1.7, 1.8, 1.9, 1.9, 2.0, 2.0, 2.0, 2.0, 2.0, 2.0, 2.0], "saddles": [{"height_A": -0.01, "eV": 1.06}]}, "structures": {"about": "Cartesian positions in Å, from r²SCAN+rVV10, of the guest and then of 24 of the sheet's atoms about its way.", "cell": [[14.737, 0.0, 0.0], [-7.368, 12.762, 0.0], [0.0, 0.0, 14.0]], "empty": ["C -1.22 3.56 0.00", "C 0.00 2.89 0.00", "C 2.47 -2.83 0.00", "C 2.50 -1.45 0.00", "C 2.50 1.45 0.00", "C 3.69 0.72 0.00", "C 1.22 3.56 0.00", "C 2.47 2.83 0.00", "C 3.69 -0.72 0.00", "C -3.69 0.72 0.00", "C -2.47 -2.83 0.00", "C -1.22 -3.56 0.00", "C -3.69 -0.72 0.00", "C -2.50 -1.45 0.00", "C -2.50 1.45 0.00", "C -2.47 2.83 0.00", "C 0.00 -2.89 0.00", "C 1.22 -3.56 0.00", "H -1.57 -0.91 0.00", "H -1.57 0.91 0.00", "H 0.00 1.81 0.00", "H 1.57 0.91 0.00", "H 1.57 -0.91 0.00", "H 0.00 -1.81 0.00"], "well_before_the_top": ["O -0.01 -0.03 2.08", "O 1.07 0.33 2.54", "C -1.22 3.55 0.00", "C 0.00 2.89 -0.02", "C 2.47 -2.83 -0.02", "C 2.50 -1.45 -0.05", "C 2.51 1.45 -0.09", "C 3.69 0.72 -0.06", "C 1.22 3.55 -0.03", "C 2.47 2.83 -0.05", "C 3.69 -0.72 -0.05", "C -3.69 0.72 0.03", "C -2.47 -2.83 0.03", "C -1.22 -3.55 0.02", "C -3.69 -0.72 0.04", "C -2.50 -1.45 0.04", "C -2.50 1.45 0.03", "C -2.47 2.83 0.02", "C 0.00 -2.89 0.01", "C 1.22 -3.55 0.00", "H -1.57 -0.91 0.06", "H -1.57 0.91 0.03", "H 0.00 1.81 -0.02", "H 1.57 0.91 -0.14", "H 1.57 -0.91 -0.07", "H 0.00 -1.81 0.00"], "top_of_the_path": ["O -0.19 -0.10 -0.61", "O 0.19 0.10 0.59", "C -1.22 3.56 -0.06", "C -0.02 2.91 -0.30", "C 2.47 -2.84 -0.12", "C 2.52 -1.47 -0.37", "C 2.53 1.46 -0.61", "C 3.70 0.72 -0.45", "C 1.22 3.57 -0.33", "C 2.47 2.85 -0.43", "C 3.70 -0.73 -0.37", "C -3.70 0.73 0.37", "C -2.47 -2.85 0.43", "C -1.21 -3.57 0.33", "C -3.70 -0.72 0.45", "C -2.53 -1.46 0.61", "C -2.51 1.47 0.36", "C -2.47 2.84 0.11", "C 0.02 -2.91 0.30", "C 1.22 -3.56 0.06", "H -1.63 -0.95 0.86", "H -1.59 0.98 0.57", "H -0.05 1.86 -0.49", "H 1.63 0.95 -0.86", "H 1.59 -0.98 -0.57", "H 0.05 -1.86 0.49"]}, "run_times": ["r²SCAN+rVV10 relaxations of the perfect sheet's unit in VASP, at eight lattice constants (2 atoms): 292 s on 8 vCPUs (AMD EPYC).", "r²SCAN+rVV10 relaxation in VASP, with any trials of other spin states, 7 runs (72 to 74 atoms): 612 to 28,421 s each on 16 vCPUs (AMD EPYC, Intel Xeon).", "r²SCAN+rVV10 relaxation in VASP, with any trials of other spin states (2 atoms): 500 s on 8 vCPUs (AMD EPYC).", "a search for resting places and paths, by the learned potential PET-MAD-S 1.6 (74 atoms): 588 s on 8 vCPUs (AMD EPYC).", "r²SCAN+rVV10 relaxation of one image across its path, in VASP, 45 runs (74 atoms): 873 to 21,561 s each on 16 vCPUs (AMD EPYC, Intel Xeon).", "r²SCAN+rVV10 search for a saddle in VASP, which didn't settle (74 atoms): 25,793 s on 16 vCPUs (AMD EPYC).", "r²SCAN+rVV10 search for a saddle in VASP, with the guest's vibrations and any trials of other spin states there (74 atoms): 21,732 s on 16 vCPUs (AMD EPYC).", "single points in VASP, with any trials of other spin states, by r²SCAN+rVV10, rev-vdW-DF2, RPBE+D3(0), 3 runs (72 to 74 atoms): 2,180 to 17,458 s each on 16 vCPUs (AMD EPYC, Intel Xeon).", "single points in VASP, with any trials of other spin states, by r²SCAN+rVV10, HSE06+D3(BJ), 3 runs (72 to 74 atoms): 1,112 to 13,059 s each on 32 vCPUs (AMD EPYC, Intel Xeon).", "single points in VASP, with any trials of other spin states, by r²SCAN+rVV10 (72 atoms): 488 s on 16 vCPUs (Intel Xeon).", "the guest's vibrations by finite differences, in r²SCAN+rVV10, in VASP (2 atoms): 1,235 s on 8 vCPUs (AMD EPYC).", "single points in VASP, with any trials of other spin states, by r²SCAN+rVV10, rev-vdW-DF2, RPBE+D3(0) (2 atoms): 596 s on 8 vCPUs (AMD EPYC).", "single points in VASP, with any trials of other spin states, by r²SCAN+rVV10, HSE06+D3(BJ) (2 atoms): 380 s on 8 vCPUs (AMD EPYC).", "single points in VASP, with any trials of other spin states, by r²SCAN+rVV10 (2 atoms): 155 s on 8 vCPUs (AMD EPYC)."]}